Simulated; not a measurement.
{"formula": "K3NbSe4", "space_group": "Pnma", "property": "effective masses", "method": {"name": "r²SCAN+rVV10 without spin–orbit coupling or phonons, as the bare bands' conductivity masses, averaged over each edge's carriers at 300 K", "program": "The DFT code and BoltzTraP2 26.3.1", "known_error": "In our tests against HSE06 with spin–orbit coupling, r²SCAN's mean masses were 8% off for the electrons of 12 semiconductors and 13% off for the holes of nine, which were mostly too light."}, "notes": ["A carrier's mass is the harmonic mean over directions.", "The distance to the next band is the least at one k-point, among the states within 0.1 eV of the edge.", "The remaining notes are on the crystal's structure and ground state.", "The gap in r²SCAN+rVV10 is typically 20 to 30% too narrow, by our tests."], "caution": "Some of these results are doubtful; see the notes after them.", "values": {"electron_mass_mₑ": 2.3, "electron_masses_by_direction_mₑ": {"along a": 1.7, "along c": 2.4, "along b": 3.4}, "electron_density_of_states_mass_mₑ": 2.7, "effective_density_of_conduction_states_at_300_K_per_cm3": 1.1e+20, "conduction_bottom_at": "Γ", "distance_to_the_next_conduction_band_eV": 0.0, "hole_mass_mₑ": 2.0, "hole_masses_by_direction_mₑ": {"along b": 1.5, "along a": 1.8, "along c": 3.6}, "hole_density_of_states_mass_mₑ": 1.8, "effective_density_of_valence_states_at_300_K_per_cm3": 6.2e+19, "valence_top_at": "Γ", "distance_to_the_next_valence_band_eV": 0.09}, "structure": {"cell": {"a": 9.597, "b": 11.005, "c": 9.659}, "sites": [["K", "4c", 0.1298, 0.25, 0.0886], ["K", "8d", 0.0562, 0.5457, 0.2923], ["Nb", "4c", 0.2122, 0.25, 0.5156], ["Se", "4c", 0.19, 0.25, 0.7624], ["Se", "4c", 0.4824, 0.25, 0.0848], ["Se", "8d", 0.1657, 0.5698, 0.9479]], "relaxed_in": "r²SCAN+rVV10", "starting_structure": "a calculated one from the Materials Project"}, "ground_state": {"method": "r²SCAN+rVV10", "program": "dft", "energy_above_hull_meV_per_atom": 0, "magnetic_order": "none"}, "notes_on_the_results": {"notes": ["A check of the slopes at some points suggests that the interpolation makes the electrons about 10% too heavy."]}, "run_times": {"this_property": ["r²SCAN+rVV10 single point with band energies, 6 runs (32 atoms, 8 k-points): from 10 s (bands at 16 k-points) to 2.2 min (bands at 320 k-points) on 16 vCPUs, summing to 8.1 min.", "r²SCAN+rVV10 single point with band energies (32 atoms, 8 k-points, bands at 1 k-point): 22 s on 4 vCPUs (AMD EPYC).", "BoltzTraP2, band interpolation and Boltzmann transport (32 atoms, 16 bands, 399 irreducible k-points): 5 s on 4 vCPUs (AMD EPYC).", "Together these used 2.2 vCPU-hours."]}}